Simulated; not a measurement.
{"material": "amorphous SiO₂/largely crystalline HfO₂ with an oxide layer of 50% Lu and 50% Y", "family": "dipole layers between amorphous silica and largely crystalline hafnia", "design": {"dopant": "Lu", "codopant": "Y", "share": 50}, "added_cations_1e14_per_cm2": {"Lu": 3.63, "Y": 3.63}, "method": "Learned potentials made this structure. NEP89 quenched the two films, and PET-MAD relaxed them, and then, with every mass set to 25 u, melted the middle of the stack at 5000 K, held it at 3200 K for 4.5 ps, cooled it to 1400 K in 9 ps and then to 100 K, and relaxed it. r²SCAN at 500 eV (PAW, Γ point, dipole correction) then relaxed it for up to 12 steps, towards 0.12 eV/Å. Atoms tagged 0 stayed where the potentials put them, and those tagged 2 moved as one body. The undoped stacks' and crystalline oxides' values were calculated beforehand in the DFT code, with the same PAW files. A threshold shift is the vacuum step of a blank, which is the same stack with a layer of HfO₂, less this stack's.", "check_against_measurements": "This method missed its check: for six elements, differences between mean shifts were 0.32 V off, where 0.25 was allowed and predicting no change gives 0.44. That supports a large change's direction, and not its size. The other quantities are unchecked. No measured shift was compared for Lu. Measured with Y alone, in other stacks: −0.14 V for 0.1 nm of its oxide, and −0.22 V for 0.7 nm (Zheng et al., IEEE Transactions on Electron Devices, 2022).", "limits": "There is no silicon channel, gate metal or fixed charge, and the layer was put at the interface by hand. The potentials have no explicit long-range electrostatics. PET-MAD's energies favour large dipoles more than r²SCAN's do, so it probably exaggerates differences between layers. The slab's free faces can set its gap. The melt's height is fixed by an assumed volume for each oxide, which the added thickness mostly repeats.", "note": "This is one small glass. Its step scatters from glass to glass by 0.6 to 1.2 V, depending on the layer, so only the mean of many is a prediction. A state's shares are as the DFT code divides it among the atoms, and another division would give other shares.", "zero_of_the_shifts": "The blank only adds HfO₂ to HfO₂, which should shift nothing, yet its vacuum step lies 0.26 ± 0.05 V from that of the stack with no layer, for an unknown cause. So the zero of these shifts is unsure by about that much, and those from the blank were mostly more negative than the measured ones.", "threshold_shift_of_all_cells_V": {"mean": -0.373, "standard_error": 0.077, "cells": 128, "mean_from_the_stack_with_no_layer": -0.108}, "r2SCAN": {"vacuum_step_hafnia_less_silica_eV": -0.866, "slab_gap_eV": 4.015, "highest_filled_state_shares": {"O": 0.94, "Si": 0.0, "Hf": 0.04, "Lu": 0.01, "Y": 0.01}, "lowest_empty_state_shares": {"O": 0.39, "Si": 0.0, "Hf": 0.61, "Lu": 0.0, "Y": 0.0}, "threshold_shift_V": -0.424, "largest_force_left_eV_per_angstrom": 0.268, "dopants": {"Lu": {"effective_coordination_number": 5.0, "oxygen_bond_angstrom": 2.19, "share_of_its_oxygens_on_Si": 0.35, "share_of_its_oxygens_on_Hf": 0.53}, "Y": {"effective_coordination_number": 5.23, "oxygen_bond_angstrom": 2.287, "share_of_its_oxygens_on_Si": 0.57, "share_of_its_oxygens_on_Hf": 0.38}}, "Si_O_Si_bridges": 40, "oxygens_on_one_Si": 15, "O_O_bonds": 0}, "structure_from_the_learned_potentials": {"cell_angstrom": [10.5, 10.5, 29.0], "elements": "O Si O Si O O O Si Si Si Si O O O O O O O Si O O O O O O O O Si Si O O O Si Si Si Si O O O O O Si O Si Si O O Si O O O Si Si Si O O Si O O O O O O O O O O Si Si O O Si O O O Hf Hf O O O O Hf Hf O O Hf O O O Hf Hf O Hf O O O O O O Hf Hf Hf O Hf Hf O O O O O O O O O Hf Hf Hf O O O O Hf Hf O O O Hf O O Hf O Hf Hf O Hf O O O O Hf O O O O O Lu O O O Y Lu Lu O O Lu O O O O Y Y Y O O", "tags": "00011100100010000111001100100010110000110000111000011111110011111011111012211122112222122111112111222211121111111112222122222211112121212212222211111111111111111111", "positions_angstrom": [[5.39, 8.342, 5.782], [2.246, 3.444, 5.866], [2.34, 6.485, 7.85], [3.783, 7.654, 10.948], [9.0, 4.954, 10.689], [7.424, 0.616, 10.284], [1.194, 2.421, 5.148], [0.856, 8.887, 6.364], [7.508, 4.911, 10.013], [4.861, 2.137, 6.48], [2.404, 6.354, 6.221], [0.125, 1.775, 7.473], [9.827, 10.027, 10.161], [1.341, 10.381, 5.927], [5.27, 7.155, 8.097], [6.27, 3.005, 6.492], [5.158, 4.375, 8.341], [3.04, 3.564, 9.951], [0.172, 0.817, 10.83], [5.849, 2.858, 18.024], [3.773, 2.955, 5.573], [7.704, 4.504, 8.376], [1.538, 8.623, 14.031], [4.804, 2.008, 14.441], [3.962, 6.274, 5.852], [1.108, 8.76, 7.962], [3.887, 6.079, 11.022], [6.443, 4.4, 7.345], [5.823, 9.786, 6.396], [7.312, 9.922, 5.807], [9.443, 1.779, 11.415], [1.628, 7.661, 5.626], [6.135, 5.608, 14.024], [5.992, 3.15, 12.073], [0.986, 2.712, 8.453], [5.941, 8.342, 8.953], [6.418, 5.698, 6.353], [5.719, 9.681, 8.024], [2.524, 8.08, 9.986], [9.548, 7.686, 12.965], [4.353, 1.982, 8.031], [0.433, 1.247, 5.97], [5.031, 0.62, 5.922], [8.786, 10.09, 6.359], [3.061, 9.136, 13.664], [5.119, 8.43, 10.35], [8.19, 10.127, 12.577], [1.553, 7.498, 8.863], [9.752, 8.802, 6.096], [9.444, 0.815, 5.508], [1.853, 4.984, 5.531], [3.728, 1.714, 13.312], [0.044, 5.122, 10.225], [3.452, 5.557, 15.559], [4.093, 8.956, 14.897], [8.062, 3.125, 16.522], [8.028, 1.032, 11.774], [6.556, 3.689, 10.637], [0.121, 3.906, 9.1], [8.699, 10.322, 7.975], [7.521, 8.618, 9.507], [6.92, 6.331, 10.38], [4.505, 2.407, 11.942], [0.345, 6.572, 9.482], [1.115, 1.63, 9.739], [2.088, 3.343, 7.465], [0.944, 5.136, 11.607], [8.356, 10.047, 9.483], [4.058, 3.346, 8.833], [6.26, 7.056, 13.364], [7.57, 5.059, 14.46], [5.295, 6.881, 6.496], [2.493, 1.144, 16.222], [7.877, 0.516, 23.848], [7.549, 9.266, 22.034], [2.312, 7.583, 18.288], [5.052, 9.128, 19.634], [1.019, 7.594, 20.163], [10.318, 0.52, 23.797], [5.02, 9.272, 21.838], [7.075, 2.071, 12.584], [8.936, 4.844, 15.876], [1.187, 4.015, 22.323], [2.626, 4.014, 23.85], [5.068, 7.52, 23.796], [9.023, 5.766, 23.423], [3.87, 7.25, 19.485], [7.877, 4.015, 23.852], [2.3, 2.265, 22.035], [7.674, 3.777, 18.504], [5.665, 9.312, 16.039], [3.924, 4.351, 19.492], [5.343, 5.816, 19.678], [8.935, 6.799, 16.335], [2.627, 0.514, 23.849], [6.804, 5.765, 18.251], [5.946, 0.624, 16.568], [0.681, 0.496, 20.017], [7.549, 2.267, 22.036], [3.772, 5.765, 23.424], [3.772, 9.264, 23.423], [6.437, 4.017, 22.324], [6.317, 3.989, 20.248], [10.191, 5.647, 19.637], [7.9, 7.752, 17.668], [2.299, 9.266, 22.035], [10.016, 0.858, 15.175], [6.288, 7.595, 20.269], [5.069, 5.585, 15.274], [1.01, 3.951, 20.175], [0.102, 4.458, 14.888], [3.071, 6.757, 16.606], [5.743, 0.509, 20.071], [7.59, 9.093, 15.912], [4.945, 2.448, 19.718], [1.186, 0.516, 22.324], [9.023, 2.266, 23.425], [10.318, 4.021, 23.793], [10.272, 2.273, 21.839], [8.721, 9.587, 18.295], [7.878, 7.515, 23.849], [1.187, 7.516, 22.321], [9.022, 9.265, 23.424], [2.627, 7.514, 23.847], [10.271, 9.275, 21.838], [10.271, 5.774, 21.838], [1.963, 0.531, 18.027], [9.071, 7.325, 19.344], [8.503, 1.843, 18.794], [10.175, 9.1, 19.619], [2.299, 5.764, 22.035], [10.147, 2.382, 19.732], [6.437, 7.516, 22.323], [3.406, 9.615, 18.542], [6.436, 0.515, 22.323], [3.29, 0.185, 13.18], [7.55, 5.765, 22.037], [10.318, 7.521, 23.794], [9.428, 4.762, 17.92], [3.772, 2.265, 23.425], [5.022, 2.271, 21.841], [5.067, 4.02, 23.796], [5.068, 0.517, 23.795], [5.021, 5.774, 21.84], [0.946, 9.162, 18.005], [1.008, 2.389, 15.139], [1.265, 5.865, 18.326], [3.337, 1.907, 18.657], [5.88, 8.478, 17.84], [7.615, 7.807, 11.939], [10.176, 9.754, 13.594], [4.483, 2.226, 16.436], [5.539, 4.456, 12.946], [3.107, 4.093, 16.309], [2.221, 3.966, 18.343], [8.95, 4.038, 20.166], [0.747, 2.274, 17.96], [3.522, 8.252, 12.403], [2.698, 5.629, 14.105], [3.083, 4.456, 12.067], [8.264, 0.819, 16.731], [0.635, 6.388, 13.585], [0.829, 0.198, 12.134], [2.381, 2.64, 13.467]]}, "structure_after_r2SCAN": {"cell_angstrom": [10.5, 10.5, 29.0], "elements": "O Si O Si O O O Si Si Si Si O O O O O O O Si O O O O O O O O Si Si O O O Si Si Si Si O O O O O Si O Si Si O O Si O O O Si Si Si O O Si O O O O O O O O O O Si Si O O Si O O O Hf Hf O O O O Hf Hf O O Hf O O O Hf Hf O Hf O O O O O O Hf Hf Hf O Hf Hf O O O O O O O O O Hf Hf Hf O O O O Hf Hf O O O Hf O O Hf O Hf Hf O Hf O O O O Hf O O O O O Lu O O O Y Lu Lu O O Lu O O O O Y Y Y O O", "tags": "00011100100010000111001100100010110000110000111000011111110011111011111012211122112222122111112111222211121111111112222122222211112121212212222211111111111111111111", "positions_angstrom": [[5.39, 8.342, 5.782], [2.246, 3.444, 5.866], [2.34, 6.485, 7.85], [3.821, 7.514, 10.832], [9.056, 5.036, 10.686], [7.459, 0.498, 10.281], [1.194, 2.421, 5.148], [0.856, 8.887, 6.364], [7.575, 4.854, 10.006], [4.861, 2.137, 6.48], [2.404, 6.354, 6.221], [0.125, 1.775, 7.473], [9.864, 9.899, 10.122], [1.341, 10.381, 5.927], [5.27, 7.155, 8.097], [6.27, 3.005, 6.492], [5.158, 4.375, 8.341], [2.909, 3.513, 9.821], [0.241, 0.694, 10.777], [6.401, 2.239, 17.477], [3.773, 2.955, 5.573], [7.704, 4.504, 8.376], [1.728, 8.539, 13.974], [4.988, 1.966, 13.948], [3.962, 6.274, 5.852], [1.108, 8.76, 7.962], [3.942, 5.945, 10.71], [6.443, 4.4, 7.345], [5.823, 9.786, 6.396], [7.312, 9.922, 5.807], [9.516, 1.623, 11.403], [1.628, 7.661, 5.626], [6.374, 5.449, 13.814], [6.112, 3.02, 11.932], [0.986, 2.712, 8.453], [5.941, 8.342, 8.953], [6.418, 5.698, 6.353], [5.719, 9.681, 8.024], [2.541, 8.072, 9.973], [9.811, 7.509, 12.727], [4.353, 1.982, 8.031], [0.433, 1.247, 5.97], [5.031, 0.62, 5.922], [8.786, 10.09, 6.359], [3.243, 8.981, 13.513], [5.124, 8.406, 10.337], [8.257, 9.962, 12.537], [1.553, 7.498, 8.863], [9.752, 8.802, 6.096], [9.444, 0.815, 5.508], [1.853, 4.984, 5.531], [3.885, 1.525, 12.882], [0.101, 5.134, 10.214], [3.759, 5.178, 15.226], [4.326, 8.8, 14.692], [8.448, 2.76, 15.991], [8.098, 0.888, 11.755], [6.779, 3.526, 10.54], [0.121, 3.906, 9.1], [8.699, 10.322, 7.975], [7.549, 8.521, 9.455], [6.89, 6.216, 10.45], [4.658, 2.296, 11.552], [0.339, 6.586, 9.461], [1.117, 1.571, 9.695], [2.088, 3.343, 7.465], [1.048, 5.116, 11.541], [8.389, 9.954, 9.462], [4.027, 3.353, 8.79], [6.521, 7.072, 13.541], [7.856, 4.895, 14.0], [5.295, 6.881, 6.496], [2.916, 0.703, 15.721], [8.397, 0.102, 23.286], [8.069, 8.852, 21.472], [2.777, 7.225, 17.885], [5.62, 8.703, 19.011], [1.511, 7.216, 19.644], [10.838, 0.107, 23.235], [5.54, 8.858, 21.276], [7.177, 1.963, 12.537], [9.272, 4.475, 15.376], [1.706, 3.602, 21.761], [3.146, 3.601, 23.288], [5.587, 7.107, 23.234], [9.542, 5.352, 22.861], [4.431, 6.854, 18.952], [8.397, 3.602, 23.29], [2.819, 1.852, 21.473], [8.161, 3.364, 17.985], [6.246, 8.7, 15.23], [4.503, 3.931, 18.898], [5.884, 5.419, 19.106], [9.638, 6.467, 15.711], [3.147, 0.101, 23.287], [7.311, 5.346, 17.64], [6.374, 0.083, 15.69], [1.177, 0.098, 19.464], [8.069, 1.853, 21.474], [4.291, 5.351, 22.862], [4.292, 8.85, 22.861], [6.956, 3.604, 21.762], [6.838, 3.568, 19.675], [10.673, 5.241, 19.092], [8.487, 7.402, 17.042], [2.819, 8.852, 21.473], [10.333, 0.623, 14.964], [6.848, 7.189, 19.681], [5.39, 5.25, 15.079], [1.506, 3.532, 19.658], [0.438, 4.11, 14.478], [3.424, 6.415, 16.21], [6.288, 0.075, 19.506], [8.28, 8.735, 15.354], [5.459, 2.003, 19.171], [1.706, 0.102, 21.762], [9.543, 1.853, 22.863], [10.838, 3.607, 23.232], [10.792, 1.859, 21.277], [9.139, 9.207, 17.836], [8.397, 7.102, 23.287], [1.707, 7.102, 21.759], [9.542, 8.852, 22.862], [3.146, 7.101, 23.285], [10.791, 8.861, 21.276], [10.79, 5.361, 21.276], [2.428, 0.098, 17.524], [9.606, 6.924, 18.734], [9.002, 1.451, 18.279], [10.632, 8.712, 19.092], [2.819, 5.351, 21.473], [10.65, 1.978, 19.191], [6.956, 7.102, 21.761], [3.862, 9.206, 18.115], [6.956, 0.102, 21.761], [3.58, -0.054, 12.82], [8.069, 5.351, 21.475], [10.838, 7.107, 23.232], [9.873, 4.386, 17.37], [4.292, 1.851, 22.863], [5.541, 1.858, 21.279], [5.587, 3.606, 23.234], [5.588, 0.104, 23.233], [5.54, 5.361, 21.278], [1.389, 8.764, 17.488], [1.355, 2.114, 14.901], [1.768, 5.444, 17.874], [3.829, 1.466, 18.153], [6.425, 8.079, 17.141], [7.89, 7.616, 11.831], [10.324, 9.536, 13.496], [4.928, 1.643, 15.946], [5.676, 4.428, 12.68], [3.425, 3.674, 15.842], [2.736, 3.554, 17.886], [9.458, 3.628, 19.623], [1.255, 1.908, 17.421], [3.581, 7.895, 12.368], [2.956, 5.404, 13.836], [3.151, 4.353, 11.876], [8.557, 0.454, 16.292], [0.854, 6.31, 13.623], [0.953, 0.027, 12.024], [2.526, 2.39, 13.073]]}, "run_times": ["melt and quench of 2 cells with the learned potential PET-MAD, 64 runs (164 atoms): 2,047 to 5,212 s each on 4 vCPUs (AMD EPYC, Intel Xeon).", "r²SCAN relaxation, 128 runs (164 atoms): 135 to 1,045 s each on 16 vCPUs (AMD EPYC, Intel Xeon).", "HSE06 single point, 4 runs (164 atoms): 810 to 1,024 s each on 16 vCPUs (Intel Xeon)."]}